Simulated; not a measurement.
{"formula": "Ba5Ag5Zn2", "space_group": "C2/m", "property": "core-level shift in X-ray photoemission", "of": {"line": "Ag 3d", "reference": "silver, in space group 225"}, "method": {"name": "r²SCAN without spin–orbit coupling, with a core electron lifted to the Fermi level on one atom in a supercell of 36 atoms, and the valence electrons relaxed (ΔSCF). Our own script subtracts the reference crystal's result", "program": "VASP 6.6.1", "known_error": "In our tests on 43 lines of metals it missed the measured shifts by 0.3 eV on average, and Pd's and Pt's in intermetallics were about 0.6 too high."}, "notes": ["The sites of Ag are numbered as the structure lists them, and a value without a site is the mean over its atoms.", "A positive shift is a higher binding energy than the reference's. The initial-state part is from the level's depth in the ground state, and the screening part is positive where the hole is screened less well than in the reference. Satellites, vibrations and surfaces are left out.", "The level's depth is from the crystal's own cell, and the screening part from two runs of the supercell with the same settings, with the hole and without. There the hole's atom is a species of its own, and the others may have softer PAW files.", "The reference was calculated at its measured structure."], "values": {"binding_energy_from_the_fermi_level_eV": 368.62, "binding_energy_shift_eV": 0.32, "initial_state_part_eV": 0.33, "screening_part_eV": -0.01, "binding_energy_from_the_fermi_level_by_site_eV": {"Ag1": 368.38, "Ag2": 368.73, "Ag3": 368.63}, "binding_energy_shift_by_site_eV": {"Ag1": 0.08, "Ag2": 0.43, "Ag3": 0.33}, "initial_state_part_by_site_eV": {"Ag1": 0.01, "Ag2": 0.49, "Ag3": 0.34}, "screening_part_by_site_eV": {"Ag1": 0.07, "Ag2": -0.06, "Ag3": -0.01}, "counted_from": "the Fermi level", "reference_counted_from": "the Fermi level"}, "structure": {"cell": {"a": 17.406, "b": 4.57, "c": 13.027, "beta": 130.97}, "sites": [["Ba", "2a", 0, 0, 0], ["Ba", "4i", 0.3122, 0, 0.4149], ["Ba", "4i", 0.3785, 0, 0.1814], ["Ag", "2c", 0, 0, 0.5], ["Ag", "4i", 0.0709, 0, 0.3278], ["Ag", "4i", 0.2988, 0, 0.8489], ["Zn", "4i", 0.3864, 0, 0.7347]], "relaxed_in": "r²SCAN", "starting_structure": "a calculated one from the Alexandria database"}, "ground_state": {"method": "r²SCAN", "program": "our DFT code", "energy_above_hull_meV_per_atom": 48, "magnetic_order": "none"}, "run_times": {"this_property": ["VASP, r²SCAN ground state with its core levels, 2 runs: 19 s (1 atom, 23×23×23 k-mesh) and 6.7 min (12 atoms, 288 k-points) on 16 vCPUs (AMD EPYC).", "VASP, r²SCAN ΔSCF core-level binding energy from a ground state and a core-hole run, 4 runs: from 3.0 min (27 atoms, 4×4×4 k-mesh) to 10 min (36 atoms, 24 k-points) on 16 vCPUs, summing to 28 min.", "Together these used 9.3 vCPU-hours.", "Its runs, timed or not, include those on its reference."]}}